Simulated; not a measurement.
{"formula": "Sr2RuIrSi2", "space_group": "P-4m2", "property": "Bader charges", "method": {"name": "r²SCAN, with Bader's analysis of the density", "program": "our DFT code", "known_error": "In our tests on over 100 crystals, our DFT code's and VASP's mean charges of an element differed by 0.01 e in the median, and by about 0.3 e at most, in perchlorates, where our DFT code's match a calculation with all the electrons."}, "notes": ["A Bader charge is not an oxidation state: in a salt it's usually smaller, and in an alloy it also counts how the atoms share the space.", "Our own script averages the atoms' charges, and gives any maximum of the density on a bond between two like atoms of a non-metal or metalloid to those atoms.", "Electrons between the atoms, as in an electride, count as an atom's unless the density has a maximum there.", "The values leave out spin–orbit coupling."], "caution": "The crystal's structure or ground state is in some doubt; see the notes after the results.", "structure": {"cell": {"a": 4.181, "c": 8.487}, "sites": [["Sr", "2g", 0, 0.5, 0.3002], ["Ru", "1a", 0, 0, 0], ["Ir", "1b", 0.5, 0.5, 0], ["Si", "2g", 0, 0.5, 0.8665]], "relaxed_in": "r²SCAN", "starting_structure": "a calculated one from the Open Quantum Materials Database"}, "values": {"mean_charges_e": {"Sr": 1.25, "Ru": -0.92, "Ir": -1.78, "Si": 0.1}, "mean_basin_volumes_Å3": {"Sr": 25.6, "Ru": 19.9, "Ir": 23.9, "Si": 26.6}}, "ground_state": {"method": "r²SCAN", "program": "our DFT code", "energy_above_hull_meV_per_atom": 0, "magnetic_order": "ferromagnetic", "kind_of_order_is_decided_in_this_method": false}, "notes_on_the_results": {"notes": ["The remaining notes are on the crystal's structure and ground state.", "The magnetic order is undecided, since no order with opposed spins was tried. DFT often gives a metal weak moments that the real one lacks, so this one's may not be real."]}, "run_times": {"this_property": ["Our DFT code, r²SCAN single point with Bader charges (6 atoms, 576 k-points, spin-polarised): 93 s on 4 vCPUs (AMD EPYC)."]}}